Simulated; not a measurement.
{"formula": "Ac2(CN2)S2", "space_group": "C2/m", "property": "elastic stiffness", "method": {"name": "r²SCAN, from the stresses under strains of about 1% with the atoms relaxed, at 0 K", "program": "dft", "known_error": "In our tests of r²SCAN on semiconductors and insulators without moments, the bulk modulus was typically 6% from the measured one (167 crystals), and the shear modulus 4%, mostly too high (57)."}, "notes": ["The constants are the independent ones, in Voigt's notation, with x along a and y in the plane of a and b.", "The first three moduli are a polycrystal's, as Hill's means of Reuss's and Voigt's bounds, and they give the sound speeds and the Debye temperature. The hydrostatic bulk modulus is a single crystal's, in the limit of zero pressure. The minimum conductivity is Cahill's estimate of what vibrations alone would carry in the same solid fully disordered, at high temperature, and isn't the crystal's.", "An elastically stable crystal can still have unstable vibrations.", "The values leave out spin–orbit coupling.", "The remaining notes are on the crystal's structure and ground state.", "The gap in r²SCAN is typically 20 to 30% too narrow, by our tests."], "structure": {"cell": {"a": 9.623, "b": 4.473, "c": 7.314, "beta": 97.7}, "sites": [["Ac", "4i", 0.3204, 0, 0.2505], ["C", "2a", 0, 0, 0], ["N", "4i", 0.1158, 0, 0.9464], ["S", "4i", 0.3675, 0, 0.6627]], "relaxed_in": "r²SCAN", "starting_structure": "a calculated one from the Alexandria database"}, "values": {"bulk_modulus_GPa": 70.1, "shear_modulus_GPa": 27.5, "young_modulus_GPa": 73.0, "poisson_ratio": 0.33, "elastically_stable": true, "elastic_constants_GPa": {"C11": 149, "C12": 50.9, "C13": 61.7, "C22": 98.6, "C23": 50.4, "C33": 80.1, "C44": 32.2, "C55": 42.9, "C66": 18.5, "C15": -10.7, "C25": -0.1, "C35": 3.0, "C46": 0.2}, "density_g_per_cm3": 5.94, "hydrostatic_bulk_modulus_GPa": 67.6, "bulk_modulus_bounds_GPa": [67.6, 72.7], "shear_modulus_bounds_GPa": [25.3, 29.7], "universal_anisotropy_index": 0.94, "bulk_over_shear_modulus": 2.55, "young_moduli_along_x_y_z_GPa": [95.7, 65.4, 43.1], "linear_compressibilities_along_x_y_z_per_TPa": [1.62, 5.25, 7.94], "longitudinal_sound_speed_km_per_s": 4.24, "transverse_sound_speed_km_per_s": 2.15, "mean_sound_speed_km_per_s": 2.41, "debye_temperature_K": 255, "minimum_lattice_thermal_conductivity_W_per_m_K": 0.6}, "ground_state": {"method": "r²SCAN", "program": "dft", "energy_above_hull_meV_per_atom": 0, "magnetic_order": "none"}, "run_times": {"this_property": ["r²SCAN relaxation in a fixed cell for the elastic constants, 5 runs (7 atoms, 120 k-points): from 21 s (1 step) to 77 s (7 steps) on 4 vCPUs (Intel Xeon), summing to 4.8 min.", "r²SCAN relaxation in a fixed cell for the elastic constants, 4 runs (7 atoms, 120 k-points, 5 steps): 25 to 38 s each on 16 vCPUs (Intel Xeon), summing to 2.1 min.", "Together these used 53 vCPU-minutes."]}}